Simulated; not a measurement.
{"property": "core-level binding energies and their shifts (XPS)", "surface": "bare C54-TiSi₂(001)", "species": "HCl (hydrogen chloride), after a reaction on the surface. It is split into Cl (bonded to the surface's Ti) and H (bonded to the surface's Si and Ti). Within the adsorbate 1 Cl–H bond opened. Within the slab 10 Si–Ti and 5 Si–Si bonds opened and 4 Si–Ti and 8 Si–Si bonds formed.", "structure_from": "r²SCAN+rVV10 in our DFT code relaxed it, after a search with a learned potential. That search was for the whole adsorbate and met this product on the way, so other products may lie lower, and the barrier to it wasn't calculated.", "series": ["Core levels of the products of the adsorption of the hydrides of Si, P, S and Cl on bare C54-TiSi₂(001), changing the element", "Core levels of the products of the adsorption of the hydrogen halides on bare C54-TiSi₂(001), changing the halogen", "Core levels of the products of the adsorption of chlorinating gases on bare C54-TiSi₂(001), changing the gas", "Core levels of the products of the adsorption of HCl on bare silicides and aluminides, changing the compound"], "slab": "The slab was cut from the bulk crystal, with 4 atomic layers. The lowest 2 are held at the bulk's places. Here its cell has 32 Ti, 64 Si, Cl and H in all, on 1.57 nm², which makes 0.64 of the added species per nm². This four-layer slab takes a slight (2×1) distortion, which is calculated and not a measured one. The clean face is metastable, as a rearranged form of a slab of 96 atoms lies about 1.1 eV lower in r²SCAN+rVV10.", "definition": "A binding energy is the energy that takes one electron out of that atom's core shell, with the other electrons relaxed and the nuclei held, as in the main line of an X-ray photoelectron spectrum (XPS). It counts from the Fermi level. For a shift from a gas, the clean face's work function is added. A shift is this line less the other, so that a positive one is a higher binding energy. Its initial-state part is the change in the depth of the shell's Kohn–Sham level without a hole, and its final-state part is the rest, which is negative where the hole is better screened. Satellites, multiplets and vibrations are left out.", "method": "Plane-wave PAW DFT in VASP 6.6.1, in r²SCAN, RPBE and PBEsol, all on that one structure, with a cutoff of 450 eV, real-space projectors, Gaussian smearing of 0.15 eV, a Γ-centred 3×3 mesh, and the Coulomb kernel cut off across the vacuum. The PAW files are Ti_sv, Si_GW, Cl_GW and H. Each energy is the difference of two self-consistent total energies, with and without the hole (ΔSCF). The hole is spherical and has no spin, and the rest of the core is frozen. The runs have no spin. The electron goes to the Fermi level. Our own classical correction, for a charge and its mirror image with the calculated dipole, takes out the repulsion of the hole's periodic images. Charges are Bader's, from critic2, and count the hole's own. They're only a rough guide to a shift, since a hole makes its atom's basin swell, and the border between two atoms of one element moves easily. So a species' gain of Bader electrons overstates what the hole draws from the slab, most of all where its atom is bonded to the surface. A bond here is a distance within about 0.4 Å of the sum of two covalent radii.", "scale": "The calculation gives only differences, so each functional is made to match one measured line of each element, which no shift depends on: Cl 2p3/2 at 207.39 eV in HCl gas (as given by Beach, 1985); Ti 2p3/2 at 453.8 eV from the Fermi level in titanium (as given by the X-Ray Data Booklet); Si 2p3/2 at 107.1 eV in SiH4 gas (our estimate from the 107.3 eV that Ozaki et al., 2016 give for Si 2p, which we take for the doublet's centre).", "known_errors": "Our lab check was on faces of metals, clean and with atoms or small molecules. r²SCAN missed 19 measured shifts of the substrate's own top atoms by 0.07 eV on average, or 20% of their mean size (RPBE by 0.06 eV and PBEsol by 0.06 eV), and by 0.1 at most, and had the right sign in 15 of the 15 of 0.2 eV or more. It missed 34 binding energies by 0.20 eV on average, or 0.05% (RPBE by 0.26 eV and PBEsol by 0.27 eV), and by 0.7 at most. In a change of those from one species or surface to another it missed by 0.29 eV, or 23% of the changes' mean size. That met our own marks. It had no case like this one, with such a species on this sort of substrate, so these values' errors may be larger. The scale of Ti is set in a metallic crystal, and carries over to other materials less well. On such scales r²SCAN's binding energies of gases were off from measurements by -0.1 to +0.1 eV for Sn, -1.2 to -0.3 eV for Ti, -1.1 to -0.3 eV for Cr, +0.3 to +0.4 eV for Fe and +0.2 to +0.9 eV for Co (at most 0.3%), and no other element was tested. A distance between such a line and another element's has that error too, and shifts between like compounds should be surer. On the molecules by which we chose the PAW files, r²SCAN's shifts differed on average from those of all-electron PySCF, whose whole core relaxes, by 0.09 eV for Cl (3%; 7 molecules; 0.03 eV in the final-state part alone), 0.09 eV for Ti (3%; 3 molecules; 0.10 eV in the final-state part alone) and 0.18 eV for Si (7%; 6 molecules; 0.11 eV in the final-state part alone). In tests on Al, Cu or Ru, a line moved by 0.02 eV on average and 0.07 at most with the holes twice as far apart, at the same coverage (6 holes, in PBEsol); by 0.01 eV on average and 0.02 at most with a finer k-mesh (6 holes, in PBEsol); by 0.04 eV on average and 0.14 at most with a cutoff of 600 eV and exact projectors (6 holes, in r²SCAN). At the top of a tall species the holes' distance moved one by 0.11 eV. No thicker slab of a metal was tested. No shift of a surface species from a free molecule was checked against measurements, and such a one also has the error of the face's vacuum level. The lines are for this coverage, and include the field of the species in the other cells. In three PBEsol tests outside metals, a quarter of the coverage moved a line by 0.14 to 0.37 eV, or 14 to 27% of the species' change to the vacuum level. A line also depends on its structure: bonds 0.02 Å shorter moved one molecule's Hf 4f by 0.22 eV.", "substrate": {"about": "Its own lines are of a hole in a supercell of 108 atoms of the bulk crystal, at the slab's calculated lattice. The scales' crystals have lattices of their own, so even a pure metal's line can differ a little from the one that sets its scale.", "binding_energy_eV": {"Ti 2p3/2": {"r²SCAN": 453.35, "RPBE": 453.39, "PBEsol": 453.36}, "Si 2p3/2": {"r²SCAN": 98.97, "RPBE": 99.08, "PBEsol": 99.16}}, "clean_face's_work_function_eV": {"r²SCAN": 3.76, "RPBE": 3.66, "PBEsol": 3.84}, "work_function_with_the_species_in_r²SCAN_eV": 4.34}, "lines": [{"line": "Cl 2p3/2", "atom": "Cl1", "which_is": "Cl, bonded to 2 Ti of the surface", "atoms_like_it_with_itself": 1, "bond_lengths_ang": {"surface Ti": [2.49, 2.56]}, "height_over_the_clean_face's_outermost_heavy_atom_ang": 2.0, "binding_energy_eV": {"r²SCAN": 198.75, "RPBE": 198.76, "PBEsol": 198.81}, "shifts": [{"from": "free HCl's Cl bonded to H", "eV": {"r²SCAN": -4.88, "RPBE": -4.97, "PBEsol": -4.74}, "initial-state_part_in_r²SCAN_eV": -0.86, "final-state_part_in_r²SCAN_eV": -4.02}], "in_r²SCAN": {"bader_charge_without_and_with_the_hole_e": [-0.7, -0.08], "species'_gain_of_bader_electrons_with_the_hole": 0.37, "correction_for_the_hole's_images_already_included_eV": -0.01}}, {"line": "Ti 2p3/2", "atom": "Ti2", "which_is": "surface Ti bonded to 7 Si, and to Cl of the species", "atoms_like_it_with_itself": 1, "bond_lengths_ang": {"Si": "2.58 to 2.83", "species Cl": [2.56]}, "height_over_the_clean_face's_outermost_heavy_atom_ang": 0.1, "binding_energy_eV": {"r²SCAN": 454.05, "RPBE": 454.03, "PBEsol": 453.99}, "shifts": [{"from": "the substrate's own line", "eV": {"r²SCAN": 0.7, "RPBE": 0.63, "PBEsol": 0.63}, "initial-state_part_in_r²SCAN_eV": 1.05, "final-state_part_in_r²SCAN_eV": -0.35}], "in_r²SCAN": {"bader_charge_without_and_with_the_hole_e": [1.29, 0.9], "correction_for_the_hole's_images_already_included_eV": 0.0}}, {"line": "Si 2p3/2", "atom": "Si3", "which_is": "surface Si bonded to H, 3 Ti and 2 Si", "atoms_like_it_with_itself": 1, "bond_lengths_ang": {"H": [1.58], "Ti": [2.57, 2.62, 2.79], "Si": [2.58, 2.61]}, "height_over_the_clean_face's_outermost_heavy_atom_ang": 0.1, "binding_energy_eV": {"r²SCAN": 99.41, "RPBE": 99.48, "PBEsol": 99.57}, "shifts": [{"from": "the substrate's own line", "eV": {"r²SCAN": 0.44, "RPBE": 0.4, "PBEsol": 0.41}, "initial-state_part_in_r²SCAN_eV": 0.49, "final-state_part_in_r²SCAN_eV": -0.05}], "in_r²SCAN": {"bader_charge_without_and_with_the_hole_e": [0.14, -0.49], "correction_for_the_hole's_images_already_included_eV": 0.0}}, {"line": "Ti 2p3/2", "atom": "Ti4", "which_is": "surface Ti bonded to H and 8 Si", "atoms_like_it_with_itself": 1, "bond_lengths_ang": {"H": [1.99], "Si": "2.53 to 2.86"}, "height_over_the_clean_face's_outermost_heavy_atom_ang": -0.1, "binding_energy_eV": {"r²SCAN": 453.85, "RPBE": 453.85, "PBEsol": 453.81}, "shifts": [{"from": "the substrate's own line", "eV": {"r²SCAN": 0.5, "RPBE": 0.46, "PBEsol": 0.45}, "initial-state_part_in_r²SCAN_eV": 0.8, "final-state_part_in_r²SCAN_eV": -0.3}], "in_r²SCAN": {"bader_charge_without_and_with_the_hole_e": [1.27, 0.87], "correction_for_the_hole's_images_already_included_eV": 0.0}}, {"line": "Ti 2p3/2", "atom": "Ti5", "which_is": "surface Ti bonded to 5 Si, and to Cl of the species", "atoms_like_it_with_itself": 1, "bond_lengths_ang": {"Si": [2.62, 2.65, 2.66, 2.68, 2.8], "species Cl": [2.49]}, "height_over_the_clean_face's_outermost_heavy_atom_ang": 0.1, "binding_energy_eV": {"r²SCAN": 454.21, "RPBE": 454.18, "PBEsol": 454.16}, "shifts": [{"from": "the substrate's own line", "eV": {"r²SCAN": 0.86, "RPBE": 0.79, "PBEsol": 0.8}, "initial-state_part_in_r²SCAN_eV": 1.23, "final-state_part_in_r²SCAN_eV": -0.37}], "in_r²SCAN": {"bader_charge_without_and_with_the_hole_e": [1.28, 0.86], "correction_for_the_hole's_images_already_included_eV": 0.0}}], "agreement_of_the_functionals": {"shifts_whose_sign_they_agree_on": 5, "shifts_whose_sign_they_disagree_on": 0, "their_mean_span": "0.09 eV, or 6% of the shifts' mean size"}, "clean_face's_top_atoms'_binding_energies_in_r²SCAN_eV": ["Si bonded to 2 Si and 4 Ti, 0.1 Å deep: 99.04", "Ti bonded to 8 Si, 0.1 Å deep: 453.74", "Ti bonded to 10 Si, 2.2 Å deep: 453.35", "Ti bonded to 10 Si, 2.1 Å deep: 453.68", "Si bonded to 2 Si and 5 Ti, 2.2 Å deep: 99.11"], "structure": {"about": "In Å, with z along the outward normal. The atoms with lines are numbered, and the rest of the species and the slab's nearest atoms follow.", "cell_ang": [[12.547, 0.0, 0.0], [-1.763, 12.492, 0.0], [0.0, 0.0, 19.0]], "atoms": ["Cl1 0.00 0.00 0.00", "Ti2 1.42 0.97 -1.90", "Si3 4.01 0.63 -1.88", "Ti4 6.03 2.55 -2.04", "Ti5 -0.76 -1.48 -1.85", "H 5.22 1.08 -0.97", "Si 6.43 1.35 -4.22", "Si 5.23 4.97 -1.98", "Si 5.61 3.92 -4.16", "Ti 3.83 1.82 -4.15", "Si 1.87 -1.56 -2.17", "Si 3.22 3.08 -1.99", "Si 4.87 -1.80 -2.30", "Si 0.27 -2.36 -4.09", "Si 1.11 2.34 -4.12", "Si 7.80 0.64 -2.44", "Si 2.07 -0.24 -4.16", "Si -1.46 -3.92 -1.07", "Si -3.16 -2.65 -2.05", "Si 8.65 2.58 -1.40", "Si 0.66 3.57 -2.02", "Si 4.54 -0.66 -4.28", "Si -2.34 -1.74 -4.14", "Si -1.32 1.60 -2.22", "Si 7.87 4.71 -2.02", "Ti -0.57 0.22 -4.16", "Ti 0.91 -3.85 -2.04", "Ti 8.35 3.29 -4.10"]}, "run_times": ["the ground state of a slab in VASP, in PBEsol and then RPBE and then r²SCAN (98 atoms): 2,197 s on 16 vCPUs (Intel Xeon).", "a core hole of a slab in VASP, in PBEsol and then RPBE and then r²SCAN, 5 runs (98 atoms): 2,105 to 4,637 s each on 16 vCPUs (AMD EPYC)."]}